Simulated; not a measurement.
{"formula": "La6CoIr2Au", "space_group": "R3", "property": "Bader charges", "method": {"name": "r²SCAN, with Bader's analysis of the density", "program": "our DFT code", "known_error": "In our tests on over 100 crystals, our DFT code's and VASP's mean charges of an element differed by 0.01 e in the median, and by about 0.3 e at most, in perchlorates, where our DFT code's match a calculation with all the electrons."}, "notes": ["A Bader charge is not an oxidation state: in a salt it's usually smaller, and in an alloy it also counts how the atoms share the space.", "Our own script averages the atoms' charges, and gives any maximum of the density on a bond between two like atoms of a non-metal or metalloid to those atoms.", "Electrons between the atoms, as in an electride, count as an atom's unless the density has a maximum there.", "The values leave out spin–orbit coupling.", "The remaining notes are on the crystal's structure and ground state.", "r²SCAN puts the magnetic metals Cr, Fe and Co too low in energy beside many of their compounds, so one that has been made can seem unstable, most of all where that element is among its competing phases."], "structure": {"cell": {"a": 7.243, "c": 20.098}, "sites": [["La", "9b", 0.0037, 0.3483, 0], ["La", "9b", 0.0304, 0.6893, 0.1595], ["Co", "3a", 0, 0, 0.4141], ["Ir", "3a", 0, 0, 0.0745], ["Ir", "3a", 0, 0, 0.5837], ["Au", "3a", 0, 0, 0.9103]], "relaxed_in": "r²SCAN", "starting_structure": "a calculated one from the Alexandria database"}, "values": {"mean_charges_e": {"La": 1.17, "Co": -1.58, "Ir": -1.98, "Au": -1.49}, "mean_basin_volumes_Å3": {"La": 28.6, "Co": 26.9, "Ir": 34.9, "Au": 36.1}}, "ground_state": {"method": "r²SCAN", "program": "our DFT code", "energy_above_hull_meV_per_atom": 110, "magnetic_order": "none"}, "run_times": {"this_property": ["Our DFT code, r²SCAN single point with Bader charges (10 atoms, 7×7×7 k-mesh): 29 s on 16 vCPUs (AMD EPYC)."]}}